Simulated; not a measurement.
{"formula": "Mn3B7O13F", "space_group": "R3c", "property": "orbital make-up of the electronic states", "method": {"name": "r²SCAN+U (U = 1.7 eV on Mn), with Löwdin's projections of the states", "program": "our DFT code", "known_error": "In our tests on eleven compounds of Cr to Ni, VASP's U, which acts on other orbitals than our DFT code's, gave the d states 1 to 9 points more of the valence edge, in one made the lowest empty state another band's, and moved the d states' centre up by up to 0.4 eV and the anion's p down by up to 0.6 in the five where those were compared, while another choice of orbitals often changes a share by 10 to 60% of itself."}, "notes": ["Our DFT code projects the states on free atoms' orbitals, made orthogonal by Löwdin's method, and our own script averages over energy, so counts and shares are approximate.", "A shell's centre is the mean energy of the middle 80% of its filled states, over all its element's atoms, and its marks are the means around their 10% and 90% points. Its count includes its share of the bonds, so a formally empty shell has one too.", "What a shell has below the lowest energy that is counted, as in the 2s bands of N, O and F, is left out, so its count can be short.", "Energies are from the valence-band top, and states are counted down to −12 eV. A shell may have gaps between its marks, so its centre is a mean and needn't be a level. Weight in a distant band can pull a mark far out, and the centre too.", "The U lowers the filled states of the shell that it acts on and raises the empty ones, so these figures depend on its size.", "The shares of the highest filled and the lowest empty state are means over any states that are degenerate with them. Those within 0.3 eV can differ, since a flatter band nearby can outweigh that state.", "The remaining notes are on the crystal's structure and ground state.", "In our tests on oxides of divalent Mn or Ni, the gap in r²SCAN with a U was mostly too narrow, by up to 1.8 eV.", "r²SCAN+U can choose the wrong magnetic order, or give one to a crystal that really has none."], "caution": "Some of these results are doubtful; see the notes after them.", "structure": {"cell": {"a": 8.627, "c": 21.393}, "sites": [["Mn", "18b", 0.0559, 0.527, 0], ["B", "6a", 0, 0, 0.112], ["B", "18b", 0.0057, 0.4995, 0.2595], ["B", "18b", 0.0996, 0.2028, 0.4809], ["O", "6a", 0, 0, 0.4966], ["O", "18b", 0.0008, 0.1588, 0.6145], ["O", "18b", 0.0242, 0.2274, 0.9239], ["O", "18b", 0.0265, 0.4462, 0.6977], ["O", "18b", 0.0729, 0.3771, 0.1379], ["F", "6a", 0, 0, 0.3026]], "relaxed_in": "r²SCAN+U (U = 1.7 eV on Mn)", "starting_structure": "a guess, made by putting other elements into another crystal's structure, and relaxing or resizing it with learned potentials"}, "values": {"filled_shells": {"Mn 3d": {"electrons_per_atom": 5.2, "centre_eV": -2.31, "lower_mark_eV": -4.8, "upper_mark_eV": -0.6}, "B 2p": {"electrons_per_atom": 1.1, "centre_eV": -6.62, "lower_mark_eV": -8.7, "upper_mark_eV": -3.4}, "O 2p": {"electrons_per_atom": 5.0, "centre_eV": -4.39, "lower_mark_eV": -8.5, "upper_mark_eV": -1.5}, "F 2p": {"electrons_per_atom": 5.8, "centre_eV": -4.9, "lower_mark_eV": -5.6, "upper_mark_eV": -2.7}}, "shares_within_0.3_eV_of_the_valence_band_top_percent": {"Mn 3d": 55, "O 2p": 38, "B 2p": 1, "F 2p": 1, "the rest": 5}, "shares_within_0.3_eV_of_the_conduction_band_bottom_percent": {"Mn 3d": 30, "O 2p": 5, "B 2p": 3, "the rest": 62}, "shares_of_the_highest_filled_state_percent": {"Mn 3d": 53, "O 2p": 40, "B 2p": 1, "F 2p": 1, "the rest": 5}, "shares_of_the_lowest_empty_state_percent": {"Mn 3d": 23, "O 2p": 4, "B 2p": 1, "the rest": 72}}, "ground_state": {"method": "r²SCAN+U", "program": "our DFT code", "energy_above_hull_meV_per_atom": 0, "magnetic_order": "antiferromagnetic", "kind_of_order_is_decided_in_this_method": false}, "notes_on_the_results": {"notes": ["The rest of the states lies in shells that aren't named, such as most elements' outer s, or in no orbital, as between the atoms. At the conduction-band bottom it is so large that the named shells are a poor description. Most metals' empty p shells aren't projected on, so their neighbours' counts and shares take in part of that weight.", "The remaining notes are on the crystal's structure and ground state.", "The magnetic order is undecided, since the lowest states are too close to rank with confidence.", "The gap depends on the order: in r²SCAN+U and on the same k-points, another state, with a net moment of 5.0 μB per formula unit, has a gap that is 0.14 eV narrower."]}, "run_times": {"this_property": ["Our DFT code, r²SCAN+U single point with density of states (48 atoms, 4×4×4 k-mesh, 8×8×8 k-mesh for the density of states, spin-polarised): 14 min on 16 vCPUs (AMD EPYC)."]}}